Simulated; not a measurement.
{"formula": "BaRuP", "space_group": "P4/nmm", "property": "electron–phonon coupling and superconductivity", "method": {"name": "Harmonic phonons and their coupling to the electrons by linear response in r²SCAN, without spin–orbit coupling, and then the isotropic Eliashberg equations, with an assumed μ* of 0.13, the conventional value (arXiv:cond-mat/9604124), which we take at the phonons' root mean square energy", "program": "dft", "known_error": "In our tests on 39 superconductors it gave 0.3 to 5.5 times the measured transition temperature, and typically 1.3 times, on 20 its λ was typically 1.5 times the value inferred from experiment, and a few metals that hardly superconduct, or don't, got transitions of up to 12 K."}, "notes": ["The mesh of phonons stands for a supercell 11 Å wide. The electrons' smearing of 0.4 eV, with which the phonons were calculated, can hide a weak charge-density wave. For the sums over the Fermi surface, the phonons and their coupling were interpolated onto a much denser mesh.", "A transition temperature of zero means that none was found down to 0.1 K."], "caution": "Some of these results are doubtful; see the notes after them.", "structure": {"origin_choice": 2, "cell": {"a": 4.042, "c": 9.889}, "sites": [["Ba", "2c", 0.25, 0.25, 0.2871], ["Ru", "2a", 0.75, 0.25, 0], ["P", "2c", 0.25, 0.25, 0.8833]], "relaxed_in": "r²SCAN+rVV10", "starting_structure": "a calculated one, made by putting other elements into a structure from the Materials Project or the Crystallography Open Database and relaxing it with the learned potential PET-OMat"}, "values": {"electron_phonon_coupling_lambda": 0.24, "lambda_by_the_element_that_moves": {"Ba": 0.11, "Ru": 0.09, "P": 0.05}, "three_lowest_branches_share_of_lambda_percent": 26, "most_strongly_coupled_share_of_the_zone_that_gives_half_of_lambda_percent": 34, "superconducting_temperature_K": 0.0, "superconducting_temperature_at_other_mu_star_K": {"0.10": 0, "0.16": 0}, "superconducting_temperature_anisotropic_K": 0.0, "sommerfeld_coefficient_with_phonon_enhancement_mJ_per_K2_per_mol_of_formula_units": 5.5, "states_of_both_spins_at_fermi_level_per_eV_per_atom": 0.62, "plasma_energy_eV": 2.4, "root_mean_square_fermi_speed_1e6_m_per_s": 0.31, "coupling_weighted_logarithmic_mean_phonon_energy_meV": 15, "coupling_weighted_root_mean_square_phonon_energy_meV": 22, "lambda_times_mean_square_phonon_energy_meV2": 120, "phonon_energy_below_which_half_of_lambda_lies_meV": 14, "highest_phonon_energy_meV": 48}, "ground_state": {"method": "r²SCAN+rVV10", "program": "dft", "energy_above_hull_meV_per_atom": 0, "magnetic_order": "none"}, "notes_on_the_results": {"notes": ["The values aren't for the structure given, but for the one to which it relaxes again in r²SCAN without dispersion forces, where its volume is 1.9% larger.", "The density of states is averaged over much less than 0.1 eV, and a mean over that range differs from it.", "With an eighth of the points on the mesh for the Fermi surface, λ comes out 2% higher. The full mesh's density of states is within 3% of the converged one. The phonons' own mesh wasn't refined. At q = (0, 0, 0.5), q = (0.5, 0, 0.5) and q = (0.5, 0.5, 0.5) in the reciprocal axes of the cell that is given, where a distortion would double the primitive cell, the phonons are merely interpolated, so an instability there could be missed."]}, "run_times": {"this_property": ["r²SCAN single point (6 atoms, 64 k-points): 7 s on 4 vCPUs (Intel Xeon).", "r²SCAN relaxation (6 atoms, 256 k-points, 5 steps): 25 s on 4 vCPUs (Intel Xeon).", "r²SCAN relaxation (6 atoms, 576 k-points, 3 steps): 16 s on 16 vCPUs (Intel Xeon).", "r²SCAN DFPT electron–phonon coupling with its ground state, Boltzmann resistivity and Eliashberg equations (6 atoms, 216 k-points, 8-point q-mesh, 4,096-point fine k- and q-mesh): 54 min on 16 vCPUs (Intel Xeon).", "Together these used 15 vCPU-hours."]}}